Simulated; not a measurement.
{"formula": "BaCoNiP2", "space_group": "I-4m2", "property": "magnetic ground state among collinear orders", "method": {"name": "r²SCAN", "program": "dft", "known_error": "On metals of V to Ni other than oxides and halides in our tests, it told rightly whether a magnet has a net moment or is an antiferromagnet in 82 of 96, made strong magnets' net moments 14% too large on average, and gave moments to 13 of 22 that have no magnetic order. Its competing phases and elements may have used any of our builds. Put on one zero, their energies agreed within 0.13 meV per atom in nine of ten, but about one magnetic run in fifty ended in another state."}, "notes": ["The moments are spins alone, and a site's is that within a sphere whose radius is about 0.4 of its atom's shortest bond.", "r²SCAN puts the magnetic metals Cr, Fe and Co too low in energy beside many of their compounds, so one that has been made can seem unstable, most of all where that element is among its competing phases.", "Plain r²SCAN's moments in the antiferromagnetic metals that we tested were about right where the measured ones are large, but 1 to 2 μB too high where those are about 2 μB or less. Plain r²SCAN also gives moments, small or large, to many metals that have no magnetic order."], "caution": "Some of these results are doubtful; see the notes after them.", "values": {"magnetic_order": "antiferromagnetic", "kind_of_order_is_decided_in_this_method": false, "net_moment_μB_per_formula_unit": 0.0, "site_moments_μB": {"Co": [1.27, -1.27]}, "list_of_orders": [{"order": "the ground state's order (spins opposed in all of the Co–Co pairs at 3.82 Å and half at 6.77 Å)", "energy_meV_per_magnetic_atom": -3.1}, {"order": "parallel spins", "energy_meV_per_magnetic_atom": 0}, {"order": "spins opposed in none of the Co–Co pairs at 3.82 Å and all at 6.77 Å", "energy_meV_per_magnetic_atom": 0.6}, {"order": "spins opposed in 3/4 of the Co–Co pairs at 3.82 Å and half at 6.77 Å", "energy_meV_per_magnetic_atom": 31}]}, "structure": {"cell": {"a": 3.83, "c": 12.362}, "sites": [["Ba", "2a", 0, 0, 0], ["Co", "2c", 0, 0.5, 0.25], ["Ni", "2d", 0, 0.5, 0.75], ["P", "4e", 0, 0, 0.3426]], "relaxed_in": "r²SCAN", "starting_structure": "a calculated one from the Alexandria database"}, "ground_state": {"method": "r²SCAN", "program": "dft", "energy_above_hull_meV_per_atom": 8}, "notes_on_the_results": {"notes": ["By their coarse meshes of k-points, the list's energies can be several meV off.", "The magnetic order is undecided, since the lowest states are too close to rank with confidence. One of them has a net moment of 1.6 μB per formula unit, and the values are for another. Spins are opposed in all of the Co–Co pairs at 3.83 Å and in none at 5.42 Å. The spins form alternating (110) layers, 2.7 Å apart.", "This is the lowest state found from seven collinear starts. The list's distances and energies, per Co, are from rougher runs with fewer k-points, on the structure relaxed from parallel spins. With the two compared states relaxed and with the full k-points, this state lies 2.5 meV per Co below parallel spins. The list leaves out further states, from +51 up."]}}